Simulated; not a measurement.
{"formula": "Na2(OH)F", "space_group": "P2_1/m", "property": "orbital make-up of the electronic states", "method": {"name": "r²SCAN+rVV10, with Löwdin's projections of the states", "program": "our DFT code", "known_error": "In our tests on 61 crystals, our DFT code and VASP agreed within 0.05 eV on a centre and 1 point on a share nine times in ten, but another choice of orbitals often changes a share by 10 to 60% of itself, and typically moves a centre by 0.1 eV, or by 0.3 for an early metal's d and 0.7 for a metal's p."}, "notes": ["Our DFT code projects the states on free atoms' orbitals, made orthogonal by Löwdin's method, and our own script averages over energy, so counts and shares are approximate.", "A shell's centre is the mean energy of the middle 80% of its filled states, over all its element's atoms, and its marks are the means around their 10% and 90% points. Its count includes its share of the bonds, so a formally empty shell has one too.", "What a shell has below the lowest energy that is counted, as in the 2s bands of N, O and F, is left out, so its count can be short.", "Energies are from the valence-band top, and states are counted down to −12 eV. A shell may have gaps between its marks, so its centre is a mean and needn't be a level. Weight in a distant band can pull a mark far out, and the centre too.", "The shares of the highest filled and the lowest empty state are means over any states that are degenerate with them. Those within 0.3 eV can differ, since a flatter band nearby can outweigh that state.", "The remaining notes are on the crystal's structure and ground state.", "The gap in r²SCAN+rVV10 is typically 20 to 30% too narrow, by our tests."], "caution": "Some of these results are doubtful; see the notes after them.", "values": {"filled_shells": {"O 2p": {"electrons_per_atom": 5.2, "centre_eV": -1.57, "lower_mark_eV": -4.7, "upper_mark_eV": -0.3}, "H 1s": {"electrons_per_atom": 0.3, "centre_eV": -4.67, "lower_mark_eV": -4.8, "upper_mark_eV": -4.5}, "F 2p": {"electrons_per_atom": 5.8, "centre_eV": -2.65, "lower_mark_eV": -3.0, "upper_mark_eV": -2.4}}, "shares_within_0.3_eV_of_the_valence_band_top_percent": {"O 2p": 98, "F 2p": 1, "the rest": 2}, "shares_within_0.3_eV_of_the_conduction_band_bottom_percent": {"H 1s": 5, "O 2p": 3, "F 2p": 1, "the rest": 91}, "shares_of_the_highest_filled_state_percent": {"O 2p": 98, "F 2p": 1, "the rest": 1}, "shares_of_the_lowest_empty_state_percent": {"H 1s": 5, "O 2p": 2, "the rest": 93}}, "structure": {"cell": {"a": 5.568, "b": 3.328, "c": 6.553, "beta": 116.85}, "sites": [["Na", "2e", 0.1997, 0.25, 0.4544], ["Na", "2e", 0.2287, 0.25, 0.9601], ["O", "2e", 0.7417, 0.25, 0.2708], ["H", "2e", 0.5783, 0.25, 0.2862], ["F", "2e", 0.7611, 0.25, 0.7709]], "relaxed_in": "r²SCAN+rVV10", "starting_structure": "a calculated one from the Alexandria database"}, "ground_state": {"method": "r²SCAN+rVV10", "program": "our DFT code", "energy_above_hull_meV_per_atom": 50, "magnetic_order": "none"}, "notes_on_the_results": {"notes": ["The rest of the states lies in shells that aren't named, such as most elements' outer s, or in no orbital, as between the atoms. At the conduction-band bottom it is so large that the named shells are a poor description. Most metals' empty p shells aren't projected on, so their neighbours' counts and shares take in part of that weight."]}, "run_times": {"this_property": ["Our DFT code, r²SCAN+rVV10 single point with density of states (10 atoms, 200 k-points, 1,870-point k-mesh for the density of states): 22 s on 16 vCPUs (Intel Xeon)."]}}